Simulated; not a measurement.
{"formula": "RhIrB", "space_group": "Fdd2", "property": "orbital make-up of the electronic states", "method": {"name": "r²SCAN, with Löwdin's projections of the states", "program": "our DFT code", "known_error": "In our tests on 61 crystals, our DFT code and VASP agreed within 0.05 eV on a centre and 1 point on a share nine times in ten, but another choice of orbitals often changes a share by 10 to 60% of itself, and typically moves a centre by 0.1 eV, or by 0.3 for an early metal's d and 0.7 for a metal's p."}, "notes": ["Our DFT code projects the states on free atoms' orbitals, made orthogonal by Löwdin's method, and our own script averages over energy, so counts and shares are approximate.", "A shell's centre is the mean energy of the middle 80% of its filled states, over all its element's atoms, and its marks are the means around their 10% and 90% points. Its count includes its share of the bonds, so a formally empty shell has one too.", "Energies are from the Fermi level, and states are counted down to −12 eV, or −17 for B 2p. A shell may have gaps between its marks, so its centre is a mean and needn't be a level. Weight in a distant band can pull a mark far out, and the centre too.", "Densities of states are of both spins, and are converged to about 5%, except beside narrow peaks and in dips. Those at the Fermi level are averaged over about 0.1 eV, so beside a steep edge they take in its tail.", "The rest of the states lies in shells that aren't named, such as most elements' outer s, or in no orbital, as between the atoms. Most metals' empty p shells aren't projected on, so their neighbours' counts and shares take in part of that weight.", "These states are calculated without spin–orbit coupling, which would split Ir 5d."], "caution": "The crystal's structure or ground state is in some doubt; see the notes after the results.", "structure": {"cell": {"a": 8.614, "b": 10.149, "c": 6.602}, "sites": [["Rh", "16b", 0.072, 0.1144, 0], ["Ir", "16b", 0.0182, 0.1316, 0.4243], ["B", "16b", 0.0503, 0.2285, 0.7033]], "relaxed_in": "r²SCAN", "starting_structure": "a calculated one from the Alexandria database"}, "values": {"filled_shells": {"Rh 4d": {"electrons_per_atom": 8.2, "centre_eV": -2.71, "lower_mark_eV": -5.6, "upper_mark_eV": -0.5}, "Ir 5d": {"electrons_per_atom": 7.8, "centre_eV": -3.85, "lower_mark_eV": -7.2, "upper_mark_eV": -0.9}, "B 2p": {"electrons_per_atom": 2.5, "centre_eV": -5.09, "lower_mark_eV": -7.2, "upper_mark_eV": -2.1}}, "states_at_the_fermi_level_per_eV_per_atom": 0.89, "mean_states_per_eV_per_atom_in_ranges_from_the_fermi_level": {"−1.5 to 0 eV": 0.91, "−0.3 to 0 eV": 1.02, "0 to 0.3 eV": 0.7, "0 to 1.5 eV": 0.44}, "shares_at_the_fermi_level_percent": {"Rh 4d": 59, "Ir 5d": 31, "B 2p": 4, "the rest": 5}, "states_at_the_fermi_level_per_eV_per_atom_of_its_element": {"Rh 4d": 1.59, "Ir 5d": 0.83, "B 2p": 0.11}}, "ground_state": {"method": "r²SCAN", "program": "our DFT code", "energy_above_hull_meV_per_atom": 39, "magnetic_order": "ferromagnetic", "kind_of_order_is_decided_in_this_method": false}, "notes_on_the_results": {"notes": ["Within 1.5 eV of the Fermi level the density of states, per eV and atom and averaged over about 0.1 eV, is highest (1.06) at −0.20 eV. Within 1.5 eV of the Fermi level it is lowest (0.24) at +1.35 eV.", "The remaining notes are on the crystal's structure and ground state.", "Another structure of this formula, one from Alexandria in space group Pnma, lies 25 meV per atom below the crystal.", "The magnetic order is undecided, since the lowest states are too close to rank with confidence. DFT often gives a metal weak moments that the real one lacks, so this one's may not be real.", "Spin–orbit coupling takes the ground state's largest spin moment from 0.24 to 0.08 μB."]}, "run_times": {"this_property": ["Our DFT code, r²SCAN single point with density of states, 3 runs (12 atoms, 14×14×14 k-mesh for the density of states, spin-polarised): from 3.2 min (12×12×12 k-mesh) to 4.8 min (8×8×8 k-mesh) on 16 vCPUs, summing to 12 min."]}}